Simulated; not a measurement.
{"formula": "Ca2Ir3Al", "space_group": "P6_3/mmc", "property": "orbital make-up of the electronic states", "method": {"name": "r²SCAN, with Löwdin's projections of the states", "program": "our DFT code", "known_error": "In our tests on 61 crystals, our DFT code and VASP agreed within 0.05 eV on a centre and 1 point on a share nine times in ten, but another choice of orbitals often changes a share by 10 to 60% of itself, and typically moves a centre by 0.1 eV, or by 0.3 for an early metal's d and 0.7 for a metal's p."}, "notes": ["Our DFT code projects the states on free atoms' orbitals, made orthogonal by Löwdin's method, and our own script averages over energy, so counts and shares are approximate.", "A shell's centre is the mean energy of the middle 80% of its filled states, over all its element's atoms, and its marks are the means around their 10% and 90% points. Its count includes its share of the bonds, so a formally empty shell has one too.", "Energies are from the Fermi level, and states are counted down to −12 eV, or −17 for Al 3p. A shell may have gaps between its marks, so its centre is a mean and needn't be a level. Weight in a distant band can pull a mark far out, and the centre too.", "Densities of states are of both spins, and are converged to about 5%, except beside narrow peaks and in dips. Those at the Fermi level are averaged over about 0.1 eV, so beside a steep edge they take in its tail.", "The rest of the states lies in shells that aren't named, such as most elements' outer s, or in no orbital, as between the atoms. Most metals' empty p shells aren't projected on, so their neighbours' counts and shares take in part of that weight.", "The empty d shell of Ca is projected on for the shares, and not for the counts.", "The d shell of Ca is wide enough to take in part of the neighbours' states, so its weight at the Fermi level can be too high.", "These states are calculated without spin–orbit coupling, which would split Ir 5d."], "caution": "The crystal's structure or ground state is in some doubt; see the notes after the results.", "values": {"filled_shells": {"Ir 5d": {"electrons_per_atom": 8.3, "centre_eV": -2.51, "lower_mark_eV": -4.5, "upper_mark_eV": -0.6}, "Al 3p": {"electrons_per_atom": 2.2, "centre_eV": -3.59, "lower_mark_eV": -5.9, "upper_mark_eV": -1.0}}, "states_at_the_fermi_level_per_eV_per_atom": 0.54, "mean_states_per_eV_per_atom_in_ranges_from_the_fermi_level": {"−1.5 to 0 eV": 0.86, "−0.3 to 0 eV": 0.61, "0 to 0.3 eV": 0.56, "0 to 1.5 eV": 0.5}, "shares_at_the_fermi_level_percent": {"Ir 5d": 61, "Ca 3d": 14, "Al 3p": 10, "the rest": 16}, "states_at_the_fermi_level_per_eV_per_atom_of_its_element": {"Ca 3d": 0.22, "Ir 5d": 0.65, "Al 3p": 0.31}}, "structure": {"cell": {"a": 5.519, "c": 8.074}, "sites": [["Ca", "4f", "1/3", "2/3", 0.07], ["Ir", "6h", 0.8273, 0.6546, 0.25], ["Al", "2a", 0, 0, 0]], "relaxed_in": "r²SCAN", "starting_structure": "a calculated one from the Open Quantum Materials Database"}, "ground_state": {"method": "r²SCAN", "program": "our DFT code", "energy_above_hull_meV_per_atom": 28, "magnetic_order": "none"}, "notes_on_the_results": {"notes": ["Within 1.5 eV of the Fermi level the density of states, per eV and atom and averaged over about 0.1 eV, is highest (1.28) at −0.45 eV. Within 1.5 eV of the Fermi level it is lowest (0.29) at +1.00 eV.", "The remaining notes are on the crystal's structure and ground state.", "Spin–orbit coupling takes the ground state's density of states at the Fermi level from 0.54 to 0.72 per eV per atom. So large a change may come from a sharp peak, and is then unreliable."]}, "run_times": {"this_property": ["Our DFT code, r²SCAN single point with density of states, 2 runs (12 atoms, 320 k-points, 1,568-point k-mesh for the density of states): 11 to 24 s each on 16 vCPUs.", "Of these, the runs added for the analysis of the shells (methods run: r²SCAN) used 2.9 vCPU-minutes.", "Of these, the runs added for the analysis of the Fermi level (methods run: r²SCAN) used 6.4 vCPU-minutes.", "A calculation may also rest on runs that weren't added for it."]}}